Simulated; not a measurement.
{"formula": "TlBiHgCl6", "space_group": "P-31c", "property": "Bader charges", "method": {"name": "r²SCAN+rVV10, with Bader's analysis of the density", "program": "our DFT code", "known_error": "In our tests on over 100 crystals, our DFT code's and VASP's mean charges of an element differed by 0.01 e in the median, and by about 0.3 e at most, in perchlorates, where our DFT code's match a calculation with all the electrons."}, "notes": ["A Bader charge is not an oxidation state: in a salt it's usually smaller, and in an alloy it also counts how the atoms share the space.", "Our own script averages the atoms' charges, and gives any maximum of the density on a bond between two like atoms of a non-metal or metalloid to those atoms.", "The values leave out spin–orbit coupling.", "The remaining notes are on the crystal's structure and ground state.", "Without spin–orbit coupling, the gap in r²SCAN+rVV10 of a compound of Pb, Bi or Po can be far wider than the real one, as it is in PbTe and Bi₂Te₃.", "With spin–orbit coupling a gap in r²SCAN+rVV10 is usually too narrow, so it needn't be nearer the real one than the gap without."], "structure": {"cell": {"a": 7.003, "c": 13.265}, "sites": [["Tl", "2b", 0, 0, 0], ["Bi", "2c", "1/3", "2/3", 0.25], ["Hg", "2d", "2/3", "1/3", 0.25], ["Cl", "12i", 0.0048, 0.3756, 0.6326]], "relaxed_in": "r²SCAN+rVV10", "starting_structure": "a calculated one from the Alexandria database"}, "values": {"mean_charges_e": {"Tl": 0.79, "Bi": 1.76, "Hg": 0.97, "Cl": -0.59}, "mean_basin_volumes_Å3": {"Tl": 32.7, "Bi": 20.5, "Hg": 19.8, "Cl": 33.4}}, "ground_state": {"method": "r²SCAN+rVV10", "program": "our DFT code", "energy_above_hull_meV_per_atom": 44, "magnetic_order": "none"}, "notes_on_the_results": {"notes": ["The basins leave out 3% of the cell, where the density is under 0.001 electrons per bohr³."]}, "run_times": {"this_property": ["Our DFT code, r²SCAN+rVV10 single point with Bader charges (18 atoms, 75 k-points): 38 s on 4 vCPUs (Intel Xeon)."]}}